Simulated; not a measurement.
{"formula": "TlSe2Cl6", "space_group": "C2/c", "property": "plasma frequency and Fermi velocity", "method": {"name": "r²SCAN+rVV10", "program": "The DFT code and BoltzTraP2 26.3.1", "known_error": "In our tests on 28 metals, its plasma frequencies missed the measured ones by 13% in the median and were mostly too high, most of all in the magnets Fe and FeSn, at 1.7 and 2.6 times the measured."}, "notes": ["BoltzTraP2 interpolated the bands from 826 irreducible k-points. The sums over the Fermi surface are at 300 K, without spin–orbit coupling. The plasma frequency is Drude's, unscreened. All electrons are taken to have one mean free path λ, which isn't calculated. Correlations that make electrons heavier are left out.", "These are the figures of the magnetic order that is given, and can change much with that order.", "The remaining notes are on the crystal's structure and ground state.", "Without a U, r²SCAN+rVV10 can turn an insulating oxide or halide with moments into a metal.", "r²SCAN+rVV10 can give a metal moments that are too large, or that the real one lacks, and can choose the wrong order."], "caution": "Some of these results are doubtful; see the notes after them.", "structure": {"cell": {"a": 13.934, "b": 10.719, "c": 7.189, "beta": 92.62}, "sites": [["Tl", "4e", 0, 0.1349, 0.25], ["Se", "8f", 0.2667, 0.1592, 0.772], ["Cl", "8f", 0.1512, 0.0741, 0.5664], ["Cl", "8f", 0.125, 0.2602, 0.9635], ["Cl", "8f", 0.1098, 0.4026, 0.3891]], "relaxed_in": "r²SCAN+rVV10", "starting_structure": "a calculated one from the Alexandria database"}, "values": {"plasma_frequency_eV": 0.25, "rms_fermi_velocity_1e5_m_per_s": 0.71, "resistivity_times_mean_free_path_1e-16_ohm_m2": 621, "lowest_plasma_frequency_eV": 0.13, "highest_plasma_frequency_eV": 0.37, "resistivity_times_mean_free_path_along_best_axis_1e-16_ohm_m2": 302, "resistivity_times_mean_free_path_along_worst_axis_1e-16_ohm_m2": null, "spin_polarisation_of_current_percent": -99}, "ground_state": {"method": "r²SCAN+rVV10", "program": "dft", "energy_above_hull_meV_per_atom": 126, "magnetic_order": "ferromagnetic", "kind_of_order_is_decided_in_this_method": false}, "notes_on_the_results": {"notes": ["The plasma frequency is 0.37 eV at 2° from the normal to the ab plane, 0.18 at 2° from a and 0.13 along b, with a root mean square of 0.25.", "The resistivity times λ is 302 × 10⁻¹⁶ Ω m² normal to the ab plane, 1100 along a and 1700 along b, with a harmonic mean of 621. A product of over 999 isn't given as a value, since it is only rough, and the k-mesh's noise can make it far too low.", "The mean plasma frequency is 0.02 eV for the majority spin and 0.25 eV for the minority spin, which add in squares. In these sums the two spins have 0.00 and 0.14 states per eV and atom. With one relaxation time, the current's spin polarisation is 99%, in favour of the minority spin.", "A plasma frequency under 0.2 eV may be mostly the k-mesh's noise.", "In this method it has few carriers, whose number rests on a slight overlap of the bands, so these figures are only rough.", "The remaining notes are on the crystal's structure and ground state.", "The crystal's relaxation moved far from the starting structure.", "The magnetic order is undecided, since a rougher run with opposed spins, which are slight within the atomic spheres, ended near or below parallel spins and wasn't followed up."]}, "run_times": {"this_property": ["r²SCAN+rVV10 single point with band energies, 8 runs (18 atoms, 180 k-points, spin-polarised): from 35 s (bands at 116 k-points) to 3.2 min (bands at 320 k-points) on 16 vCPUs, summing to 11 min.", "BoltzTraP2, band interpolation and Boltzmann transport, 4 runs (18 atoms, 7 bands): from 2 s (44 irreducible k-points) to 6 s (826 irreducible k-points) on 4 vCPUs (AMD EPYC), summing to 15 s.", "Together these used 3.1 vCPU-hours."]}}